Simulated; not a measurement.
{"formula": "LaYGe", "space_group": "I4/mmm", "property": "orbital make-up of the electronic states", "method": {"name": "r²SCAN, with Löwdin's projections of the states", "program": "our DFT code", "known_error": "In our tests on 61 crystals, our DFT code and VASP agreed within 0.05 eV on a centre and 1 point on a share nine times in ten, but another choice of orbitals often changes a share by 10 to 60% of itself, and typically moves a centre by 0.1 eV, or by 0.3 for an early metal's d and 0.7 for a metal's p."}, "notes": ["Our DFT code projects the states on free atoms' orbitals, made orthogonal by Löwdin's method, and our own script averages over energy, so counts and shares are approximate.", "A shell's centre is the mean energy of the middle 80% of its filled states, over all its element's atoms, and its marks are the means around their 10% and 90% points. Its count includes its share of the bonds, so a formally empty shell has one too.", "Energies are from the Fermi level, and states are counted down to −12 eV, or −17 for La 5d, Y 4d, Ge 4s and Ge 4p. A shell may have gaps between its marks, so its centre is a mean and needn't be a level. Weight in a distant band can pull a mark far out, and the centre too.", "Densities of states are of both spins, and are converged to about 5%, except beside narrow peaks and in dips. Those at the Fermi level are averaged over about 0.1 eV, so beside a steep edge they take in its tail.", "The rest of the states lies in shells that aren't named, such as most elements' outer s, or in no orbital, as between the atoms. Most metals' empty p shells aren't projected on, so their neighbours' counts and shares take in part of that weight.", "The d shells of La and Y are wide enough to take in part of the neighbours' states, so their weight in the filled states and at the Fermi level can be too high.", "The f shell of La is empty in the free atom, so its count is mixed in from other states, and its weight in the filled states and at the Fermi level depends much on the projection.", "The remaining notes are on the crystal's structure and ground state.", "r²SCAN can give a metal moments that are too large, or that the real one lacks, and can choose the wrong order."], "values": {"filled_shells": {"La 5d": {"electrons_per_atom": 2.0, "centre_eV": -1.48, "lower_mark_eV": -5.0, "upper_mark_eV": -0.3}, "La 4f": {"electrons_per_atom": 0.1, "centre_eV": -1.21, "lower_mark_eV": -3.4, "upper_mark_eV": -0.2}, "Y 4d": {"electrons_per_atom": 2.0, "centre_eV": -1.6, "lower_mark_eV": -5.2, "upper_mark_eV": -0.3}, "Ge 4s": {"electrons_per_atom": 1.4, "centre_eV": -8.03, "lower_mark_eV": -8.4, "upper_mark_eV": -7.1}, "Ge 4p": {"electrons_per_atom": 3.2, "centre_eV": -1.83, "lower_mark_eV": -3.0, "upper_mark_eV": -0.9}}, "states_at_the_fermi_level_per_eV_per_atom": 0.6, "mean_states_per_eV_per_atom_in_ranges_from_the_fermi_level": {"−1.5 to 0 eV": 0.79, "−0.3 to 0 eV": 0.58, "0 to 0.3 eV": 0.61, "0 to 1.5 eV": 0.96}, "shares_at_the_fermi_level_percent": {"Y 4d": 45, "La 5d": 35, "Ge 4p": 7, "La 4f": 3, "the rest": 9}, "states_at_the_fermi_level_per_eV_per_atom_of_its_element": {"La 5d": 0.64, "La 4f": 0.062, "Y 4d": 0.81, "Ge 4s": 0.007, "Ge 4p": 0.13}}, "structure": {"cell": {"a": 4.541, "c": 16.719}, "sites": [["La", "4e", 0, 0, 0.181], ["Y", "4c", 0, 0.5, 0], ["Ge", "4e", 0, 0, 0.3748]], "relaxed_in": "r²SCAN", "starting_structure": "a calculated one from the Alexandria database"}, "ground_state": {"method": "r²SCAN", "program": "our DFT code", "energy_above_hull_meV_per_atom": 36, "magnetic_order": "ferromagnetic"}, "notes_on_the_results": {"notes": ["Within 1.5 eV of the Fermi level the density of states, per eV and atom and averaged over about 0.1 eV, is highest (1.66) at the lower end of that range. Within 1.5 eV of the Fermi level it is lowest (0.57) at −0.20 eV."]}, "run_times": {"this_property": ["Our DFT code, r²SCAN single point with density of states (6 atoms, 8×8×8 k-mesh, 15×15×15 k-mesh for the density of states, spin-polarised): 43 s on 16 vCPUs (AMD EPYC)."]}}